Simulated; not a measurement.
{"series": "Scattering at Al(111), with adsorbed oxygen", "what_changes": "its amount", "about": "These values are gathered from the members' own records, and the series may have further members that aren't given here. A pair of members is compared in the methods that have both. The methods disagree on it if two put it in opposite orders, each by more than any stated margin, and it's otherwise too close to tell if one is within that margin. Signs are counted likewise. A percentage is null where the mean size is within the margin. Agreement between methods doesn't show that they're right.", "quantities": [{"quantity": "drift_lost", "methods_and_checks": ["Plane-wave PAW DFT in the DFT code gave the probabilities with which the face reflects each Bloch state at the Fermi level of a half-infinite crystal into each other one. Boltzmann's equation then gave what that costs a current along the face, with the crystal's own band velocities and one mean free path for all states. Nothing is fitted. Structures were relaxed in r²SCAN (with rVV10 under a sheet), in cells about 1 nm wide, but for steps and ordered layers. A learned potential first relaxed any defects and roughness, and annealed or melted any cover that was laid at random, which may have ordered. All methods share those structures. Faces and their endings were chosen by their geometry, and not by their energies. drift_lost is 0 for a face that keeps every electron's velocity along it, and 1 for a diffuse one, and it passes 1 where electrons are turned back. One minus it is the specularity that gives a thick film the same resistivity under Fuchs' boundary condition on this crystal's own Fermi surface. That isn't the one that the free-electron formula would fit, nor the share that keeps its wavevector. The added resistivity times the thickness is for one such face on a film that is much thicker than the mean free path, and doesn't depend on that path. Both are means over the current's directions in the face, unless one is named. A point defect's cross-section is the rise in drift_lost over the flat bare face's, times the area for each defect. The atoms are frozen. Left out are roughness on scales beyond the cell, any conduction by surface states or by a covering layer itself, collisions while an electron lingers at the face, and a thin film's own quantised bands. This method missed its lab check. The main method differed from 14 measured rises in resistivity of thin single-crystal films, of 6 elemental metals, by a factor of 1.8 on average (all too low), with a guessed roughness or cover and the other face diffuse. In the one magnet it was over fourfold too low. It differed from 12 measured effects of covering or roughening a face by a factor of 2.0 on average, and on differences between one metal's covers did hardly better than predicting none. Nearly all of those measurements are from one laboratory. No compound has a firm check. Earlier calculations of scattering at faces missed too. For adsorbates in eight small cells, a cutoff of 570 eV, a thicker slab and a denser self-consistent mesh each moved drift_lost by at most 1.5%, four times the summed k-points by at most 3% (but one bare face's by 7%), and a deeper and finer relaxation by at most 6%. Cells 1.5 times as wide moved it by at most 3% for four rough faces and by +13% for an oxidised one, and raised four lone adsorbates' cross-sections by 0 to 23%. A smearing of 0.2 eV can itself change a face's reflections. Quantum wave packets, in tight-binding models fitted to DFT, were run on wide unrelaxed films 4 to 10 nm thick, with a lifetime of 15 fs. Their rise over the bulk's resistivity was the following multiple of this model's for the same finite film: 1.07 to 1.4 for rough Cu(111) and Cu(100), 1.4 to 1.6 for rough Rh(111), 1.6 to 2.4 for rough Mo(100), 0.8 to 0.9 for flat Cu(111), 1.2 to 1.3 for flat Rh(111), and 1.6 to 1.9 for flat Mo(100). On flat Cu(100) they gave a rise of 2 to 4%, where this model gives under 0.5%."], "members": [{"member": "flat and bare", "r²SCAN": 0.476, "PBEsol": 0.49, "LAK": 0.478}, {"member": "one adsorbed O in the cell", "note": "It has one in each 111 Å².", "r²SCAN": 0.629, "PBEsol": 0.623, "LAK": 0.64}, {"member": "about 4 O atoms on each nm², laid at random and annealed", "note": "The two samples have the same energy within 5 meV, and are probably one ordered structure, so their mean isn't one over disorder.", "r²SCAN": 0.885, "PBEsol": 0.919, "LAK": 0.881}, {"member": "about 8 O atoms on each nm², laid at random and annealed", "note": "Its two samples' drift_lost differs by 0.09.", "r²SCAN": 0.913, "PBEsol": 0.911, "LAK": 0.918}, {"member": "about 16 O atoms on each nm², laid at random and annealed", "r²SCAN": 0.825, "PBEsol": 0.831, "LAK": 0.826}], "agreement": {"margin": 0.02, "all methods": {"on_each_member's_sign": {"agree": 5, "disagree": 0}, "on_each_pair's_order": {"agree": 9, "disagree": 0, "too_close_to_tell": 1}}, "PBEsol against r²SCAN": {"on_each_member's_sign": {"agree": 5, "disagree": 0}, "on_each_pair's_order": {"agree": 9, "disagree": 0, "too_close_to_tell": 1}, "mean_difference": 0.0092, "mean_absolute_difference_as_percent_of_the_mean_size": 1.7, "mean_absolute_difference_in_changes_between_members_as_percent_of_their_mean_size": 8.5}, "LAK against r²SCAN": {"on_each_member's_sign": {"agree": 5, "disagree": 0}, "on_each_pair's_order": {"agree": 10, "disagree": 0}, "mean_difference": 0.003, "mean_absolute_difference_as_percent_of_the_mean_size": 0.6, "mean_absolute_difference_in_changes_between_members_as_percent_of_their_mean_size": 3.0}}}]}